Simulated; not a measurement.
{"formula": "Zr4C2PS", "space_group": "P-6m2", "property": "optical response and colour of a metal", "method": {"name": "r²SCAN", "program": "dft", "known_error": "In our tests on 21 metals, its reflectance near 633 nm missed the measured one by 4 percentage points in the median, but by 19 to 28 in copper, TiN and AuAl₂, and in an earlier test by 38 in VN."}, "notes": ["The spectrum is that of independent particles, without local fields or spin–orbit coupling. The free electrons' damping isn't calculated, but taken as 0.1 eV. The transitions between bands are smeared by 0.1 eV, and their lifetimes, which would smooth peaks and dips, are left out.", "A reflectance is a flat surface's at normal incidence, and the colour is that of its mirror reflection in daylight. They and ε are means over polarisations. The film is free-standing and has that mean ε, and the sunlight is AM1.5G. The sphere is far smaller than the wavelength, and a value for a range is a mean over photon energy. The dip is the lowest clear local minimum from 390 to 750 nm, and its place is only rough.", "The lowest plasmon is taken as the first energy at which ε₁ rises through zero with an ε₂ under 2, or under 5 if that zero is sharp. The strongest peak of energy loss can lie far higher. Over 8 eV ε₁ often grazes zero, so the plasmon can be many eV wide, and another zero could have counted. Its energy hasn't been tested against measurement."], "values": {"unscreened_plasma_energy_of_free_electrons_eV": 3.69, "least_unscreened_plasma_energy_over_polarisations_eV": 2.04, "polarisation_of_plasmon_and_onset": "across c", "lowest_plasmon_eV": 19.46, "interband_onset_eV": null, "reflectance_percent": {"450 nm": 43, "550 nm": 37, "633 nm": 45, "650 nm": 47}, "permittivity_at_633_nm": {"ε1": 2.3, "ε2": 12}, "dip_in_reflectance": {"wavelength_nm": 540, "reflectance_percent": 37}, "interband_ε2": {"0.5 eV": 12, "0.75 eV": 20, "1 eV": 25, "1.25 eV": 24, "1.5 eV": 20, "2 eV": 12, "3 eV": 14, "5 eV": 9.7}, "colour_CIELAB": {"L*": 69, "a*": 8, "b*": -4, "C*": 8}, "sunlight_absorbed_by_an_opaque_piece_percent": 50, "daylight_through_a_10_nm_film_percent": 37, "width_of_hyperbolic_range_eV": 0.07, "absorption_of_a_small_sphere_in_water_um2_per_um3": {"400 to 700 nm": 16, "700 to 1350 nm": 5.8}, "mean_interband_ε2_from_800_to_2500_nm": 21}, "structure": {"cell": {"a": 3.445, "c": 12.199}, "sites": [["Zr", "2g", 0, 0, 0.351], ["Zr", "2h", "1/3", "2/3", 0.1458], ["C", "2i", "2/3", "1/3", 0.2514], ["P", "1a", 0, 0, 0], ["S", "1d", "1/3", "2/3", 0.5]], "relaxed_in": "r²SCAN", "starting_structure": "a calculated one from the Open Quantum Materials Database"}, "ground_state": {"method": "r²SCAN", "program": "dft", "energy_above_hull_meV_per_atom": 29, "magnetic_order": "none"}, "notes_on_the_results": {"notes": ["The free electrons' plasma energy is 3.69 eV (4.3 across c and 2.0 along c). The plasmon is given for light polarised across c, where the crystal conducts best. That polarisation's ε₁ first rises through zero at 0.84 eV, but with an ε₂ of 27 that is too damped to count as a plasmon. The lowest zero that is sharp, or has little loss, is the plasmon at 19.46 eV.", "Up to 8 eV, the mean ε₂ of the transitions between bands has local peaks of 25 at 1.1 eV and 16 at 2.8 eV. For light polarised across c, the ε₂ of the transitions between bands is already over 1 at 0.3 eV, the lowest energy that is looked at, so no onset is given. A clear window, in which it stays under 1 just above the plasmon, is looked for only where the plasmon lies under 5 eV.", "At 633 nm, by axis, ε is −1.5 + 9.8i across c and 9.9 + 17i along c.", "Between 0.5 and 5 eV, a small sphere of it in water absorbs with its most prominent peak at 2.12 eV, where its cross-section for each volume is 17 μm² per μm³ and ε is 0.52 + 8.6i for the polarisation that absorbs most. By 5 eV that cross-section has risen further, to 43. The sphere's plasmon needs ε₁ near −3.5 and a small ε₂.", "From 0.49 eV to 0.56 eV the crystal is hyperbolic: ε₁ is negative for one polarisation and positive for another, and in both larger in size than ε₂. The loss matters least at 0.53 eV, where ε is −34 + 26i across c and 15 + 11i along c. Its lower end is set by the positive ε₁, and just beyond it ε is 10 + 11i along c. Its upper end is set by the negative ε₁, and just beyond it ε is −25 + 25i across c."]}, "run_times": {"this_property": ["r²SCAN single point with independent-particle optics (8 atoms, 676 k-points, 93 bands, k·p interpolation between the k-points): 50 s on 4 vCPUs (AMD EPYC)."]}}